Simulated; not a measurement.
{"material": "CaCd2", "space_group": "Imma (74)", "method": "Plane-wave PAW DFT in our DFT code, on a perfect, fully ordered crystal, which may really be disordered, or stable only at another pressure or temperature. The main method, r²SCAN, relaxed it at 0 K within its space group, and searched its primitive cell for a lower electronic or magnetic state. Its Fermi surface is in r²SCAN, PBEsol, LAK (the meta-GGA of Lebeda, Aschebrock and Kümmel), HSE06 and r²SCAN with spin–orbit coupling, all from that structure and any moments, with no further search. Spin–orbit coupling is left out unless it's named. The interpolated bands were cut into sheets at a row of energies, for a thermal mean at 295 K, and Chambers's formula was summed over the electrons' semiclassical orbits on them, without magnetic breakdown. Except in any section on phonons, the scattering isn't calculated. Every state is assumed to have either the same mean free path λ or the same relaxation time, whose size then cancels from the weak-field Hall coefficient. In r²SCAN, PBEsol, LAK, HSE06 and r²SCAN with spin–orbit coupling the sheets are the program's coarser ones, since the run with the usual ones failed. The Hall tensors for assumed scattering in r²SCAN, PBEsol, LAK, HSE06 and r²SCAN with spin–orbit coupling, at 295 K, and any bands' parts of them, come instead from further runs, in which our own code summed the weak-field limit of Chambers's formula over the sheets' triangles, with no orbits. Those sheets were cut at the usual accuracy, though in PBEsol, LAK and HSE06 without the program's optional refinement.", "definitions": "The Hall tensor R is that of E = (R B) × J, and is negative for electrons. Its mean is a third of its trace. The Hall density is 1/|eR|, from that mean, and counts the carriers only for a single round pocket. ρλ is the resistivity times an equal path, and its mean is that of the mean conductivity. The Hall mobility is the size of the mean R over the mean resistivity, so in an anisotropic metal it mixes directions. It's left out where the anisotropy is extreme, or puts it above the mobility for every choice of axes. The ballistic conductance is per area of the named plane. x lies along a, y in the plane of a and b, and z at right angles to both.", "tests": "Our tests, as shares of a Hall tensor's largest component (or of 0.5e-10 m³/C, if that is more), for assumed scattering: in the main method, finer meshes and sheets moved about 4,000 metals' tensors at 0 K by a median 0.3%, about one in 100 by over 10%, and the worst by 56%. Our own sum over the triangles stands in for the orbits where the usual sheets failed, where ρλ differs over tenfold between directions, or where the tensors at 0 and 295 K lie very far apart. In PBEsol, VASP with BoltzTraP2 repeated 131 cells of up to 8 atoms within a median 2.5% for equal paths and 5% for equal times, though a tenth were over about 20% off, and the worst 73%. The finer settings moved the mean transverse magnetoresistance at 100 T nm by a median 0.3% of itself and up to 20%, where it's over 0.001%. HSE06's k-mesh is twice as coarse as the others', and neither it nor the phonons' meshes were tested.", "lab_check": "Our Hall coefficients missed their lab check, which was fixed beforehand for equal paths. In 15 nonmagnetic compounds at room temperature, two of them silicides and none an aluminide, the main method's differed from the measured ones by a median 59%, with one sign wrong, and 5 of 14 elements' signs were wrong too. For equal times the compounds' differed by 57%, with no sign wrong. With the phonons' own scattering they differed by 39%, with no sign wrong, in the 14 that gave a value. Most of the measurements are of films or were read off figures, and three doubtful ones were left out. Other studies of three of our worst misses, which we looked for only afterwards, differ from those used by up to tenfold and lie nearer to ours, so these figures may overstate our errors up to twofold.", "series": ["The Ca–Cd system: Hall coefficients", "Crystals in Imma with 4 Cd and 2 X in the primitive cell: Hall coefficients", "Crystals in Imma with 2 Ca and 4 X in the primitive cell: Hall coefficients"], "doubts": ["Some of these results are doubtful; see the notes after them."], "with_the_phonons'_scattering": "Its phonons weren't calculated, so its stability is unchecked too.", "Hall_coefficient_at_295_K_for_assumed_scattering_1e-10_m3_C": {"r²SCAN": {"equal_mean_free_paths": {"field along a": 0.637, "field along b": 0.139, "field along c": -0.535, "mean": 0.08}, "equal_relaxation_times": {"field along a": 0.039, "field along b": 3.05, "field along c": 0.518, "mean": 1.2}}, "PBEsol": {"equal_mean_free_paths": {"field along a": 1.02, "field along b": 0.013, "field along c": -1.18, "mean": -0.047}, "equal_relaxation_times": {"field along a": 0.402, "field along b": 2.83, "field along c": 0.01, "mean": 1.08}}, "LAK": {"equal_mean_free_paths": {"field along a": 0.628, "field along b": -0.043, "field along c": -0.224, "mean": 0.12}, "equal_relaxation_times": {"field along a": -0.11, "field along b": 2.45, "field along c": 0.678, "mean": 1.01}}, "HSE06": {"equal_mean_free_paths": {"field along a": 0.675, "field along b": 0.252, "field along c": -0.417, "mean": 0.17}, "equal_relaxation_times": {"field along a": -0.173, "field along b": 2.36, "field along c": 0.373, "mean": 0.853}}, "r²SCAN with spin–orbit coupling": {"equal_mean_free_paths": {"field along a": 0.822, "field along b": -0.028, "field along c": -0.308, "mean": 0.162}, "equal_relaxation_times": {"field along a": 0.193, "field along b": 3.25, "field along c": 0.658, "mean": 1.37}}}, "its_mean_for_equal_paths": {"sign": "It's within 0.05e-10 m³/C of zero in at least one method, so its sign is unsure.", "range_across_methods_1e-10_m3_C": 0.217, "as_percent_of_their_mean_size": 190.0}, "from_that_mean": {"r²SCAN": {"sign": "as of holes", "Hall_density_1e22_per_cm3": 78.0, "Hall_density_per_atom": 20.4, "Hall_mobility_for_each_nm_of_path_cm2_V_s": 0.0538}, "LAK": {"sign": "as of holes", "Hall_density_1e22_per_cm3": 51.9, "Hall_density_per_atom": 13.6, "Hall_mobility_for_each_nm_of_path_cm2_V_s": 0.0812}, "HSE06": {"sign": "as of holes", "Hall_density_1e22_per_cm3": 36.7, "Hall_density_per_atom": 9.58, "Hall_mobility_for_each_nm_of_path_cm2_V_s": 0.118}, "r²SCAN with spin–orbit coupling": {"sign": "as of holes", "Hall_density_1e22_per_cm3": 38.6, "Hall_density_per_atom": 10.1, "Hall_mobility_for_each_nm_of_path_cm2_V_s": 0.105}}, "by_band_in_r²SCAN_for_equal_paths": {"about": "The bands near the Fermi level, upwards in energy, but for those with next to no part. Two that a screw axis sticks together on a face of the zone count as one.", "bands": [{"percent_of_the_conductivity": 2.6, "part_of_the_mean_Hall_coefficient_1e-10_m3_C": 0.92}, {"percent_of_the_conductivity": 43.3, "part_of_the_mean_Hall_coefficient_1e-10_m3_C": 3.58}, {"percent_of_the_conductivity": 47.0, "part_of_the_mean_Hall_coefficient_1e-10_m3_C": -3.27}, {"percent_of_the_conductivity": 7.1, "part_of_the_mean_Hall_coefficient_1e-10_m3_C": -1.14}]}, "magnetoresistance": {"about": "The rise of the resistivity in a field, in % and to no finer than 0.001, for equal paths. It depends only on the field times the path. A mean is over fields and currents along x, y and z. These values have no lab check.", "transverse_mean": {"r²SCAN": {"100 T nm": 3.3, "1000 T nm": 68.0}, "PBEsol": {"100 T nm": 3.4, "1000 T nm": 70.0}, "LAK": {"100 T nm": 3.3, "1000 T nm": 67.0}, "HSE06": {"100 T nm": 3.4, "1000 T nm": 69.0}, "r²SCAN with spin–orbit coupling": {"100 T nm": 3.0, "1000 T nm": 66.0}}, "longitudinal_mean": {"r²SCAN": {"100 T nm": 1.7, "1000 T nm": 29.0}, "PBEsol": {"100 T nm": 1.8, "1000 T nm": 32.0}, "LAK": {"100 T nm": 1.7, "1000 T nm": 29.0}, "HSE06": {"100 T nm": 1.8, "1000 T nm": 30.0}, "r²SCAN with spin–orbit coupling": {"100 T nm": 1.4, "1000 T nm": 28.0}}, "in_r²SCAN_at_100_T_nm": {"field along x": {"current along x": 1.9, "current along y": 4.4, "current along z": 2.6}, "field along y": {"current along x": 2.5, "current along y": 1.6, "current along z": 3.2}, "field along z": {"current along x": 3.4, "current along y": 3.6, "current along z": 1.5}}}, "Fermi_surface": {"r²SCAN": {"rho_lambda_1e-16_ohm_m2": {"along a": 15.8, "along b": 14.5, "along c": 14.5, "mean": 14.9}, "mean_speed_1e5_m_s": 7.04, "ballistic_conductance_1e15_S_m2": {"(001)": 0.498, "(100)": 0.476, "(010)": 0.516, "(110)": 0.496, "(101)": 0.499, "(011)": 0.518, "(111)": 0.503}}, "PBEsol": {"rho_lambda_1e-16_ohm_m2": {"along a": 15.4, "along b": 13.5, "along c": 14.0, "mean": 14.3}, "mean_speed_1e5_m_s": 6.52, "ballistic_conductance_1e15_S_m2": {"(001)": 0.519, "(100)": 0.491, "(010)": 0.546, "(110)": 0.518, "(101)": 0.515, "(011)": 0.542, "(111)": 0.523}}, "LAK": {"rho_lambda_1e-16_ohm_m2": {"along a": 15.6, "along b": 14.6, "along c": 14.3, "mean": 14.8}, "mean_speed_1e5_m_s": 7.28, "ballistic_conductance_1e15_S_m2": {"(001)": 0.504, "(100)": 0.479, "(010)": 0.515, "(110)": 0.498, "(101)": 0.505, "(011)": 0.52, "(111)": 0.506}}, "HSE06": {"rho_lambda_1e-16_ohm_m2": {"along a": 15.4, "along b": 14.0, "along c": 14.1, "mean": 14.5}, "mean_speed_1e5_m_s": 8.2, "ballistic_conductance_1e15_S_m2": {"(001)": 0.513, "(100)": 0.489, "(010)": 0.534, "(110)": 0.511, "(101)": 0.511, "(011)": 0.534, "(111)": 0.516}}, "r²SCAN with spin–orbit coupling": {"rho_lambda_1e-16_ohm_m2": {"along a": 16.1, "along b": 15.2, "along c": 14.9, "mean": 15.4}, "mean_speed_1e5_m_s": 6.89, "ballistic_conductance_1e15_S_m2": {"(001)": 0.482, "(100)": 0.462, "(010)": 0.493, "(110)": 0.481, "(101)": 0.486, "(011)": 0.501, "(111)": 0.489}}}, "at_0_K": {"Hall_coefficient_1e-10_m3_C": {"r²SCAN": {"equal_mean_free_paths": {"field along a": 0.734, "field along b": 0.265, "field along c": -0.447, "mean": 0.184}, "equal_relaxation_times": {"field along a": -0.077, "field along b": 3.01, "field along c": 0.492, "mean": 1.14}}}, "largest_change_of_a_component_with_finer_meshes_and_sheets_in_r²SCAN": {"equal_mean_free_paths": {"1e-10_m3_C": 0.002, "percent_of_the_largest_component": 0.3}, "equal_relaxation_times": {"1e-10_m3_C": 0.006, "percent_of_the_largest_component": 0.2}}}, "copper_calculated_likewise": {"Hall_coefficient_at_295_K_1e-10_m3_C": {"with_the_phonons'_scattering": {"r²SCAN": -0.399, "PBEsol": -0.389, "RPBE": -0.477}, "equal_mean_free_paths": {"r²SCAN": -0.357, "PBEsol": -0.358, "LAK": -0.35, "HSE06": -0.375}, "equal_relaxation_times": {"r²SCAN": -0.452, "PBEsol": -0.453, "LAK": -0.444, "HSE06": -0.472}}, "transverse_magnetoresistance_at_100_T_nm_percent": {"r²SCAN": 0.027, "PBEsol": 0.027, "LAK": 0.027, "HSE06": 0.028}}, "structure_in_r²SCAN": {"conventional_cell": {"lengths_A": [4.9296, 7.5672, 8.3986], "angles_deg": [90.0, 90.0, 90.0]}, "primitive_vectors_A": [[-2.4648, 3.7836, 4.1993], [2.4648, -3.7836, 4.1993], [2.4648, 3.7836, -4.1993]], "fractional_sites": [["Ca", 0.2906, 0.0406, 0.25], ["Ca", 0.7094, 0.9594, 0.75], ["Cd", 0.7123, 0.6648, 0.0475], ["Cd", 0.1173, 0.6648, 0.4525], ["Cd", 0.8827, 0.3352, 0.5475], ["Cd", 0.2877, 0.3352, 0.9525]]}, "notes_on_the_results": {"doubts": ["In HSE06 the program warned of a possible lower state, with a gap or unpaired spins, though true metals can get that warning too. None was searched for.", "For a field along at least one axis, the Hall coefficient's sign depends on the scattering.", "In r²SCAN its bands' parts of the mean Hall coefficient for equal paths nearly cancel, so unequal scattering could change even its sign."]}, "run_times": ["r²SCAN relaxation of the crystal, with a search for lower electronic states, in our DFT code (6 atoms): 517 s on 32 vCPUs (Intel Xeon).", "r²SCAN Fermi sheets at 295 K, with their orbits in a magnetic field, in our DFT code, in which at least one calculation stopped for want of memory: 75 s on 16 vCPUs (Intel Xeon).", "r²SCAN Fermi sheets at 295 K, with their orbits in a magnetic field, in our DFT code (6 atoms): 137 s on 16 vCPUs (Intel Xeon).", "r²SCAN Fermi sheets at 0 K, with their orbits in a magnetic field, in our DFT code, 2 runs (6 atoms): 85 to 128 s each on 16 vCPUs (AMD EPYC 9755, Intel Xeon).", "PBEsol Fermi sheets at 295 K, with their orbits in a magnetic field, in our DFT code, in which at least one calculation stopped for want of memory: 87 s on 16 vCPUs (Intel Xeon).", "PBEsol Fermi sheets at 295 K, with their orbits in a magnetic field, in our DFT code (6 atoms): 59 s on 16 vCPUs (AMD EPYC).", "LAK Fermi sheets at 295 K, with their orbits in a magnetic field, in our DFT code, in which at least one calculation stopped for want of memory: 108 s on 16 vCPUs (Intel Xeon).", "LAK Fermi sheets at 295 K, with their orbits in a magnetic field, in our DFT code (6 atoms): 108 s on 16 vCPUs (Intel Xeon).", "HSE06 Fermi sheets at 295 K, with their orbits in a magnetic field, in our DFT code, in which at least one calculation stopped for want of memory: 155 s on 16 vCPUs (Intel Xeon).", "HSE06 Fermi sheets at 295 K, with their orbits in a magnetic field, in our DFT code (6 atoms): 92 s on 16 vCPUs (Intel Xeon).", "r²SCAN with spin–orbit coupling Fermi sheets at 295 K, with their orbits in a magnetic field, in our DFT code, in which at least one calculation stopped for want of memory: 331 s on 16 vCPUs (Intel Xeon).", "r²SCAN with spin–orbit coupling Fermi sheets at 295 K, with their orbits in a magnetic field, in our DFT code (6 atoms): 159 s on 16 vCPUs (AMD EPYC).", "r²SCAN Fermi sheets at 295 K, for the sum over their triangles, in our DFT code, 2 runs (6 atoms): 38 to 278 s each on 16 vCPUs (AMD EPYC).", "PBEsol Fermi sheets at 295 K, for the sum over their triangles, in our DFT code (6 atoms): 106 s on 16 vCPUs (AMD EPYC).", "LAK Fermi sheets at 295 K, for the sum over their triangles, in our DFT code (6 atoms): 103 s on 16 vCPUs (Intel Xeon).", "HSE06 Fermi sheets at 295 K, for the sum over their triangles, in our DFT code (6 atoms): 75 s on 16 vCPUs (AMD EPYC).", "r²SCAN with spin–orbit coupling Fermi sheets at 295 K, for the sum over their triangles, in our DFT code, 2 runs (6 atoms): 107 to 1,494 s each on 16 vCPUs (AMD EPYC, Intel Xeon)."]}